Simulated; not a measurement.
{"formula": "Sc3Ni8Zn", "space_group": "R3m", "property": "electric field gradients and quadrupole couplings", "method": {"name": "r²SCAN", "program": "our DFT code", "known_error": "In our tests on 74 crystals, 83 quadrupole couplings of various elements lay typically 10% from the measured ones, and within 25% four times in five, though small ones can be far off."}, "notes": ["The gradients are for atoms at rest. Vzz is the tensor's principal value of largest size. A coupling is the size of eQVzz/h, for the isotope's tabulated quadrupole moment Q (Stone, IAEA, INDC(NDS)-0833, 2021). A site's number counts its element's sites in the structure's order.", "The gradient at Ni1, Ni2, Ni3 and Ni4 is less sure than the known error says. In our repeats of gradients over 0.3 × 10²¹ V/m² that passed our other checks, our DFT code's and VASP's sizes differed by over a quarter at 17 of 48 sites of Ni and 12 of 44 of Ir, against 4% of all others."], "caution": "Some of these results are doubtful; see the notes after them.", "structure": {"cell": {"a": 4.784, "c": 23.52}, "sites": [["Sc", "3a", 0, 0, 0], ["Sc", "3a", 0, 0, 0.1286], ["Sc", "3a", 0, 0, 0.5124], ["Ni", "3a", 0, 0, 0.3174], ["Ni", "3a", 0, 0, 0.8175], ["Ni", "9b", 0.1673, 0.8327, 0.4007], ["Ni", "9b", 0.1679, 0.8321, 0.9012], ["Zn", "3a", 0, 0, 0.6333]], "relaxed_in": "r²SCAN", "starting_structure": "a calculated one from the Alexandria database"}, "values": {"sites": {"Sc1": {"Vzz_1e21_V_per_m2": 0.01}, "Sc2": {"Vzz_1e21_V_per_m2": -0.17, "asymmetry": 0.0, "Vzz_axis": "along c (towards a neighbouring Sc)", "isotope": "45Sc", "quadrupole_coupling_size_MHz": 0.892, "highest_NQR_line_MHz": 0.191}, "Sc3": {"Vzz_1e21_V_per_m2": 0.67, "asymmetry": 0.0, "Vzz_axis": "along c (towards a neighbouring Zn)", "isotope": "45Sc", "quadrupole_coupling_size_MHz": 3.58, "highest_NQR_line_MHz": 0.767}, "Ni1": {"Vzz_1e21_V_per_m2": -3.08, "asymmetry": 0.0, "isotope": "61Ni", "quadrupole_coupling_size_MHz": 12.1, "highest_NQR_line_MHz": 6.03}, "Ni2": {"Vzz_1e21_V_per_m2": -4.22, "asymmetry": 0.0, "isotope": "61Ni", "quadrupole_coupling_size_MHz": 16.5, "highest_NQR_line_MHz": 8.26}, "Ni3": {"Vzz_1e21_V_per_m2": -4.34, "asymmetry": 0.22, "isotope": "61Ni", "quadrupole_coupling_size_MHz": 17.0, "highest_NQR_line_MHz": 8.57}, "Ni4": {"Vzz_1e21_V_per_m2": -3.9, "asymmetry": 0.06, "isotope": "61Ni", "quadrupole_coupling_size_MHz": 15.3, "highest_NQR_line_MHz": 7.65}, "Zn": {"Vzz_1e21_V_per_m2": -0.19, "asymmetry": 0.0, "isotope": "67Zn", "quadrupole_coupling_size_MHz": 0.56, "highest_NQR_line_MHz": 0.168}}}, "ground_state": {"method": "r²SCAN", "program": "our DFT code", "energy_above_hull_meV_per_atom": 0, "magnetic_order": "none"}, "notes_on_the_results": {"notes": ["At Ni1, Ni2, Ni3, Ni4 and Zn, a coarser mesh of k-points may change the gradient by up to a quarter, or by 0.04 × 10²¹ V/m² where it is small.", "At Sc1 the asymmetry comes out as 0.00, with Vzz along c (towards a neighbouring Sc), and 45Sc's coupling and highest NQR line as 0.039 and 0.008 MHz. Only Vzz is given as a value, and it shows only that the gradient is near zero, since in a metal so small a one may be mostly the k-mesh's noise."]}, "run_times": {"this_property": ["Our DFT code, r²SCAN single point with electric field gradients (12 atoms, 1,323 k-points): 32 s on 16 vCPUs (AMD EPYC).", "Our DFT code, r²SCAN single point with electric field gradients (12 atoms, 784 k-points): 82 s on 4 vCPUs (AMD EPYC).", "Together these used 14 vCPU-minutes."]}}